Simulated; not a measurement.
{"formula": "NaSrGaP2", "space_group": "C2/m", "property": "refractive index and optical absorption", "method": {"name": "r²SCAN+rVV10 by independent particles, moved to HSE06's gap, without excitons, local fields, phonons or spin–orbit coupling", "program": "dft", "known_error": "In our tests on 54 crystals with direct gaps over 1.2 eV, it missed the refractive index measured below the gap by 3% on average, while Abbe numbers were about a quarter too high, and absorption near the edge was often only half the measured."}, "notes": ["The onsets share the error of HSE06's gap. In our tests on 150 semiconductors to which it gave 1 to 4 eV, HSE06 missed the measured gap by 0.3 eV on average, and was up to about 1 eV too narrow in ionic ones."], "caution": "Some of these results are doubtful; see the notes after them.", "values": {"refractive_index_at_long_wavelengths": 2.81, "electronic_permittivity": 7.92, "refractive_index_at_589_nm": 3.17, "refractive_index_at_589_nm_by_polarisation": {"along b": 3.1, "at 60° from a": 3.16, "at 20° from c": 3.27}, "birefringence_at_long_wavelengths": 0.161, "birefringence_at_589_nm": 0.168, "abbe_number": null, "onset_of_direct_absorption_at_1_per_μm_eV": 1.37, "onset_above_band_gap_eV": 0.17, "onset_of_direct_absorption_at_10_per_μm_eV": 2.71, "direct_absorption_at_589_nm_per_μm": 5.7, "efficiency_of_an_ideal_solar_cell_0.5_μm_thick_by_direct_absorption_percent": 28.9}, "structure": {"cell": {"a": 15.04, "b": 4.105, "c": 10.315, "beta": 129.89}, "sites": [["Na", "4i", 0.1479, 0, 0.3976], ["Sr", "4i", 0.2873, 0, 0.8635], ["Ga", "4i", 0.4572, 0, 0.3173], ["P", "4i", 0.0835, 0, 0.8527], ["P", "4i", 0.3476, 0, 0.4149]], "relaxed_in": "r²SCAN+rVV10", "starting_structure": "a calculated one from the Alexandria database"}, "ground_state": {"method": "r²SCAN+rVV10", "program": "dft", "energy_above_hull_meV_per_atom": 89, "magnetic_order": "none"}, "notes_on_the_results": {"notes": ["Every transition is moved up by 0.38 eV, which makes the least direct gap 1.20 eV, as in HSE06. That is also its band gap.", "The transition across r²SCAN+rVV10's least direct gap, at Γ, is allowed: its Kane energy 2|p|²/m is 1.27 eV, as a mean over polarisations.", "Some polarisation reaches 1 per μm at 1.23 eV, and at 1.99 eV all of them do, a spread of 0.76 eV. The first polarisation lies along b and the last along a, 90° apart.", "Up to 8 eV, the mean ε₂, smoothed by 0.1 eV, has a peak of 13 at 4.0 eV.", "Light of 589 nm lies above the direct gap, so the index there is the real part of a complex one, which we haven't tested and which can change fast with the wavelength. The mean index rises by 0.1935 from 656 to 486 nm, for an Abbe number of 11.2, which doesn't count, since the crystal absorbs at or near those wavelengths.", "Sunlight (AM1.5G) offers 39.8 mA/cm² above the band gap of 1.20 eV, of which a film 500 nm thick on a mirror, with no reflection at its front, absorbs 34.6. With only the radiative loss of a perfect absorber with that gap, a film's efficiency would be 28.9%.", "The remaining notes are on the crystal's structure and ground state.", "At its size, the gap in r²SCAN+rVV10 is typically 20 to 40% too narrow, by our tests, and can be under half the real one."]}, "run_times": {"this_property": ["HSE06 single point with band energies (10 atoms, 81 k-points, bands at 3 k-points): 30 s on 16 vCPUs (Intel Xeon).", "r²SCAN+rVV10 single point with independent-particle optics (10 atoms, 135 k-points, 98 bands, k·p interpolation between the k-points): 77 s on 4 vCPUs (Intel Xeon).", "r²SCAN+rVV10 single point with independent-particle optics (10 atoms, 135 k-points, 1 k-point for the optics, 26 empty bands): 43 s on 4 vCPUs (Intel Xeon).", "Together these used 16 vCPU-minutes."]}}